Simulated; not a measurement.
{"formula": "ZnCoPdO4", "space_group": "Imma", "property": "refractive index and optical absorption", "method": {"name": "r²SCAN+U by independent particles, moved to HSE06's gap, without excitons, local fields, phonons or spin–orbit coupling", "program": "dft", "known_error": "We have no test on magnets, and in our tests on 54 other crystals with direct gaps over 1.2 eV, it missed the refractive index measured below the gap by 3% on average."}, "notes": ["HSE06 can hold up moments and open a false gap in a compound that is really a metal, as many with one d electron or a mixed valence are.", "The onsets share the error of HSE06's gap. In our tests on 44 magnetic insulators of 3d metals, HSE06 missed the measured gap, mostly an edge of absorption, by 0.7 eV on average, and was usually too wide.", "The remaining notes are on the crystal's structure and ground state.", "In our tests on oxides, the gap in r²SCAN with a U missed measured ones by 0.5 eV on average, and was about as often too wide as too narrow.", "r²SCAN+U can choose the wrong magnetic order, or give one to a crystal that really has none."], "caution": "Some of these results are doubtful; see the notes after them.", "structure": {"cell": {"a": 5.86, "b": 6.039, "c": 8.673}, "sites": [["Zn", "4e", 0, 0.25, 0.6458], ["Co", "4c", 0.25, 0.25, 0.25], ["Pd", "4a", 0, 0, 0], ["O", "8h", 0, 0.0177, 0.2311], ["O", "8i", 0.2296, 0.25, 0.0001]], "relaxed_in": "r²SCAN+U (U = 2.3 eV on Co)", "starting_structure": "a calculated one from the Alexandria database"}, "values": {"refractive_index_at_long_wavelengths": 2.69, "electronic_permittivity": 7.21, "refractive_index_at_589_nm": 2.72, "refractive_index_at_589_nm_by_polarisation": {"along a": 2.7, "along b": 2.64, "along c": 2.82}, "birefringence_at_long_wavelengths": 0.19, "birefringence_at_589_nm": 0.176, "abbe_number": null, "onset_of_direct_absorption_at_1_per_μm_eV": 1.28, "onset_above_band_gap_eV": 0.14, "onset_of_direct_absorption_at_10_per_μm_eV": 1.82, "direct_absorption_at_589_nm_per_μm": 11, "efficiency_of_an_ideal_solar_cell_0.5_μm_thick_by_direct_absorption_percent": 29.5}, "ground_state": {"method": "r²SCAN+U", "program": "dft", "energy_above_hull_meV_per_atom": 53, "magnetic_order": "antiferromagnetic"}, "notes_on_the_results": {"notes": ["Every transition is moved up by 0.62 eV, which makes the least direct gap 1.14 eV, as in HSE06. That is also its band gap.", "The transition across r²SCAN+U's least direct gap is forbidden or nearly so: its Kane energy 2|p|²/m is under 0.01 eV. No transition at that point up to 3.0 eV higher has a mean Kane energy of 1 eV.", "The polarisations' onsets lie close together: their spread, from where one reaches 1 per μm to where all do, is 0.04 eV.", "Up to 8 eV, the mean ε₂, smoothed, has peaks of 7.0 at 4.1 eV and 7.3 at 5.4 eV.", "Light of 589 nm lies above the direct gap, so the index there is the real part of a complex one, which we haven't tested and which can change fast with the wavelength. The mean index rises by 0.0113 from 656 to 486 nm, for an Abbe number of 151.3, which doesn't count, since the crystal absorbs at or near those wavelengths.", "Sunlight (AM1.5G) offers 42.9 mA/cm² above the band gap of 1.14 eV, of which a film 500 nm thick on a mirror, with no reflection at its front, absorbs 38.0. With only the radiative loss of a perfect absorber with that gap, a film's efficiency would be 29.5%. That is as uncertain as the absorption near the edge.", "The shift exceeds the gap that it corrects, so the strength of the absorption near the edge is uncertain. Where that absorption is strong, the index is uncertain too, even at long wavelengths. In a magnet one shift for all transitions is crude, and those within an ion's own shell, which colour many such crystals, are missing."]}, "run_times": {"this_property": ["HSE06 single point with band energies (28 atoms, 30 k-points, bands at 7 k-points, spin-polarised): 3.0 min on 16 vCPUs (AMD EPYC).", "r²SCAN+U single point with independent-particle optics, 2 runs (28 atoms, 288 k-points, spin-polarised): 7.0 min (1 k-point for the optics, 75 empty bands) and 1.7 h (112 empty bands) on 16 vCPUs (AMD EPYC).", "Together these used 30 vCPU-hours."]}}